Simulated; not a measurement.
{"formula": "CoSbP", "space_group": "P2_1/c", "property": "orbital make-up of the electronic states", "method": {"name": "r²SCAN, with Löwdin's projections of the states", "program": "our DFT code", "known_error": "In our tests on 61 crystals, our DFT code and VASP agreed within 0.05 eV on a centre and 1 point on a share nine times in ten, but another choice of orbitals often changes a share by 10 to 60% of itself, and typically moves a centre by 0.1 eV, or by 0.3 for an early metal's d and 0.7 for a metal's p."}, "notes": ["Our DFT code projects the states on free atoms' orbitals, made orthogonal by Löwdin's method, and our own script averages over energy, so counts and shares are approximate.", "A shell's centre is the mean energy of the middle 80% of its filled states, over all its element's atoms, and its marks are the means around their 10% and 90% points. Its count includes its share of the bonds, so a formally empty shell has one too.", "Energies are from the valence-band top, and states are counted down to −12 eV, or −17 for Sb 5s, Sb 5p and P 3p. A shell may have gaps between its marks, so its centre is a mean and needn't be a level. Weight in a distant band can pull a mark far out, and the centre too.", "The shares of the highest filled and the lowest empty state are means over any states that are degenerate with them. Those within 0.3 eV can differ, since a flatter band nearby can outweigh that state.", "The rest of the states lies in shells that aren't named, such as most elements' outer s, or in no orbital, as between the atoms. Most metals' empty p shells aren't projected on, so their neighbours' counts and shares take in part of that weight.", "These states are calculated without spin–orbit coupling, which would split Sb 5p.", "The remaining notes are on the crystal's structure and ground state.", "r²SCAN puts the magnetic metals Cr, Fe and Co too low in energy beside many of their compounds, so one that has been made can seem unstable, most of all where that element is among its competing phases."], "caution": "The crystal's structure or ground state is in some doubt; see the notes after the results.", "values": {"filled_shells": {"Co 3d": {"electrons_per_atom": 8.0, "centre_eV": -2.24, "lower_mark_eV": -4.3, "upper_mark_eV": -1.1}, "Sb 5s": {"electrons_per_atom": 1.7, "centre_eV": -9.43, "lower_mark_eV": -12.6, "upper_mark_eV": -4.3}, "Sb 5p": {"electrons_per_atom": 3.2, "centre_eV": -3.72, "lower_mark_eV": -9.0, "upper_mark_eV": -1.0}, "P 3p": {"electrons_per_atom": 3.6, "centre_eV": -4.03, "lower_mark_eV": -7.6, "upper_mark_eV": -1.3}}, "shares_within_0.3_eV_of_the_valence_band_top_percent": {"Sb 5p": 34, "P 3p": 34, "Co 3d": 21, "Sb 5s": 2, "the rest": 9}, "shares_within_0.3_eV_of_the_conduction_band_bottom_percent": {"Co 3d": 63, "P 3p": 18, "Sb 5p": 9, "Sb 5s": 4, "the rest": 5}, "shares_of_the_highest_filled_state_percent": {"P 3p": 41, "Sb 5p": 34, "Co 3d": 14, "Sb 5s": 2, "the rest": 9}, "shares_of_the_lowest_empty_state_percent": {"Co 3d": 73, "P 3p": 13, "Sb 5p": 8, "Sb 5s": 1, "the rest": 6}}, "structure": {"cell": {"a": 6.02, "b": 5.94, "c": 6.021, "beta": 114.91}, "sites": [["Co", "4e", 0.2014, 0.0183, 0.2026], ["Sb", "4e", 0.3442, 0.6271, 0.1401], ["P", "4e", 0.1443, 0.1419, 0.8342]], "relaxed_in": "r²SCAN", "starting_structure": "a calculated one from the Alexandria database"}, "ground_state": {"method": "r²SCAN", "program": "our DFT code", "energy_above_hull_meV_per_atom": 34, "magnetic_order": "none"}, "notes_on_the_results": {"notes": ["The remaining notes are on the crystal's structure and ground state.", "In r²SCAN, a gap as narrow as this crystal's is often half the real one, or less."]}, "run_times": {"this_property": ["Our DFT code, r²SCAN single point with density of states (12 atoms, 180 k-points, 10×10×10 k-mesh for the density of states): 34 s on 16 vCPUs (AMD EPYC)."]}}